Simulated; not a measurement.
{"formula": "La3MnSe6", "space_group": "Cmc2_1", "property": "magnetic ground state among collinear orders", "method": {"name": "r²SCAN+rVV10", "program": "dft", "known_error": "On metals of V to Ni other than oxides and halides in our tests, it told rightly whether a magnet has a net moment or is an antiferromagnet in 82 of 96, made strong magnets' net moments 14% too large on average, and gave moments to 13 of 22 that have no magnetic order. Its competing phases and elements may have used any of our builds. Put on one zero, their energies agreed within 0.13 meV per atom in nine of ten, but about one magnetic run in fifty ended in another state."}, "notes": ["The moments are spins alone, and a site's is that within a sphere whose radius is about 0.4 of its atom's shortest bond.", "A label such as Se1 counts that element's sites, in the structure's order.", "The polarisation is averaged over about 0.1 eV.", "Without a U, r²SCAN+rVV10 can turn an insulating sulfide or selenide with moments into a metal, as r²SCAN did GaV₄S₈ in our tests, though most such metals had no gap in HSE06 either.", "r²SCAN+rVV10 can give a metal moments that are too large, or that the real one lacks, and can choose the wrong order."], "caution": "Some of these results are doubtful; see the notes after them.", "structure": {"cell": {"a": 11.627, "b": 14.097, "c": 7.106}, "sites": [["La", "4a", 0, 0.1037, 0], ["La", "8b", 0.1834, 0.4, 0.0846], ["Mn", "4a", 0, 0.3036, 0.6255], ["Se", "4a", 0, 0.2803, 0.2813], ["Se", "4a", 0, 0.4615, 0.7789], ["Se", "8b", 0.1606, 0.0276, 0.2935], ["Se", "8b", 0.1663, 0.24, 0.7916]], "relaxed_in": "r²SCAN+rVV10", "starting_structure": "a calculated one from the Alexandria database"}, "values": {"magnetic_order": "ferromagnetic", "kind_of_order_is_decided_in_this_method": true, "net_moment_μB_per_formula_unit": 4.0, "magnetisation_T": 0.16, "site_moments_μB": {"Mn": 3.89, "Se1": -0.07, "Se2": -0.06, "Se4": -0.05}, "spin_polarisation_at_fermi_level_percent": 100, "whole_band_gap_of_the_insulating_spin_eV": 2.21, "list_of_orders": [{"order": "parallel spins", "energy_meV_per_magnetic_atom": 0}, {"order": "spins opposed in all of the Mn–Mn pairs at 6.58 Å and none at 6.98 Å", "energy_meV_per_magnetic_atom": 12.9}, {"order": "spins opposed in 1/4 of the Mn–Mn pairs at 6.58 Å and 1/4 at 6.98 Å", "energy_meV_per_magnetic_atom": 16.7}, {"order": "spins opposed in none of the Mn–Mn pairs at 6.58 Å and half at 6.98 Å", "energy_meV_per_magnetic_atom": 24}]}, "ground_state": {"method": "r²SCAN+rVV10", "program": "dft", "energy_above_hull_meV_per_atom": 112}, "notes_on_the_results": {"notes": ["By their coarse meshes of k-points, the list's energies can be several meV off.", "This is the lowest state found from eight collinear starts. The list's distances and energies, per Mn, are from rougher runs with fewer k-points, on the structure relaxed from parallel spins. With the two compared states relaxed and with the full k-points, the best other state lies 9.2 meV per Mn higher. The list leaves out further states, from +28 up.", "It is a half-metal, with its gap in the minority spin."]}}